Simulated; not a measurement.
{"formula": "RbIr2F11", "space_group": "Ibam", "property": "magnetic ground state among collinear orders", "method": {"name": "r²SCAN", "program": "dft", "known_error": "On insulators without a U in our tests, it told rightly whether a magnet has a net moment or is an antiferromagnet in 124 of 135, missed measured ordered moments by 0.4 μB on average, and gave an order to 9 of 22 that really have none. Its competing phases and elements may have used any of our builds. Put on one zero, their energies agreed within 0.13 meV per atom in nine of ten, but about one magnetic run in fifty ended in another state."}, "notes": ["The moments are spins alone, and a site's is that within a sphere whose radius is about 0.4 of its atom's shortest bond. That holds only a third to three quarters of a 4d or 5d ion's spin.", "A label such as F1 counts that element's sites, in the structure's order.", "The values with spin–orbit coupling rest on a further run, with no atom moved and the spins started along c. All the others leave it out.", "The ground state's two gaps alone don't show whether spin–orbit coupling has inverted the bands.", "With spin–orbit coupling a gap in r²SCAN is usually too narrow, unless the bands are inverted, so it needn't be nearer the real one than the gap without.", "The magnetic orders were compared without spin–orbit coupling, which is strong on Ir, and can change which is lowest."], "caution": "Some of these results are doubtful; see the notes after them.", "structure": {"cell": {"a": 9.32, "b": 9.634, "c": 11.426}, "sites": [["Rb", "4a", 0, 0, 0.25], ["Ir", "8j", 0.1369, 0.3428, 0], ["F", "4d", 0.5, 0, 0], ["F", "8j", 0.237, 0.6941, 0], ["F", "16k", 0.0292, 0.2535, 0.1165], ["F", "16k", 0.2459, 0.4309, 0.1165]], "relaxed_in": "r²SCAN", "starting_structure": "a calculated one from the Alexandria database"}, "values": {"magnetic_order": "antiferromagnetic", "kind_of_order_is_decided_in_this_method": false, "net_moment_μB_per_formula_unit": 0.0, "site_moments_μB": {"Ir": [0.87, -0.87], "F1": [0.11, -0.11], "F2": [0.09, -0.09], "F3": [0.12, -0.12], "F4": [0.12, -0.12]}, "with_spin_orbit": {"sizes_of_spin_moments_μB": {"Ir": 0.74}}, "without_it_on_the_same_k_points": {"sizes_of_spin_moments_μB": {"Ir": 0.87}}, "list_of_orders": [{"order": "spins opposed in none of the Ir–Ir pairs at 3.96 Å, none at 4.99 Å and all at 6.26 Å", "energy_meV_per_magnetic_atom": -0.3}, {"order": "spins opposed in none of the Ir–Ir pairs at 3.96 Å, half at 4.99 Å and all at 6.26 Å", "energy_meV_per_magnetic_atom": -0.2}, {"order": "the ground state's order (spins opposed in none of the Ir–Ir pairs at 3.96 Å, all at 4.99 Å and all at 6.26 Å)", "energy_meV_per_magnetic_atom": -0.2}, {"order": "spins opposed in none of the Ir–Ir pairs at 3.96 Å, all at 4.99 Å and none at 6.26 Å", "energy_meV_per_magnetic_atom": 0.0}, {"order": "parallel spins", "energy_meV_per_magnetic_atom": 0}, {"order": "spins opposed in all of the Ir–Ir pairs at 3.96 Å, none at 4.99 Å and all at 6.26 Å", "energy_meV_per_magnetic_atom": 48}]}, "ground_state": {"method": "r²SCAN", "program": "dft", "energy_above_hull_meV_per_atom": 17}, "notes_on_the_results": {"notes": ["By their coarse meshes of k-points, the list's energies can be several meV off.", "The magnetic order is undecided, since the lowest states are too close to rank with confidence. One of them has a net moment of 4.0 μB per formula unit, and the values are for another. Spins are parallel out to 3.96 Å, and opposed in all of the Ir–Ir pairs at 4.99 Å and in all at 5.26 Å. The spins form (101) layers 1.6 to 2.0 Å apart, two up and two down. The pairs that F bridges at over 140° are Ir–F–Ir at 3.96 Å (180°), all parallel.", "This is the lowest state found from 11 collinear starts. The list's distances and energies, per Ir, are from rougher runs with fewer k-points, on the structure relaxed from parallel spins. With the full k-points, and relaxed only where that promised a gain, this state lies 0.2 meV per Ir below parallel spins. Relaxing this order promised next to no gain, so its structure is the one to which the parallel start relaxed. The order that is lowest in the list has no final run to set against this one, so the pattern of the opposed spins is in doubt. The gap depends on the order: in r²SCAN and on the same k-points, another state, with a net moment of 4.0 μB per formula unit, has a gap that is 0.14 eV narrower. The list leaves out further states, from +21 up.", "Without a U, the gap in r²SCAN of a compound with moments on an open d shell can be several times too narrow.", "By the formula's charges, its Ir has four 5d electrons, and in an octahedron spin–orbit coupling usually leaves such an ion with no moment (J = 0). So the real crystal may well have no moments on Ir, and no order of them. In our tests K₂OsBr₆ and Ba₂YIrO₆ kept their moments even with the coupling, though both are really non-magnetic (Warzanowski et al., doi:10.1103/PhysRevB.108.125120, 2023; and Hammerath et al., arXiv:1707.06027, 2017)."]}}